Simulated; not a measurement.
{"formula": "FeSi2", "space_group": "Cmce", "property": "point defect", "of": {"defect": "Ga on Si's site", "site": ["Si", "16g", 0.1282, 0.2265, 0.4506]}, "method": {"name": "r²SCAN supercell at one k-point, searched from several starting structures in PBEsol, corrected for its size, and set against HSE06's band edges, with the energies of the states that are stable or nearly so from a larger supercell of 144 atoms", "program": "VASP 6.6.1, with our DFT code for the band edges and the permittivity, and pydefect 0.10.1 for the correction", "known_error": "Twenty-four acceptors' levels were 0.26 eV from measured ones on average, and mostly too deep; formation energies were 0.5 eV off for Schottky and Frenkel pairs, nearly all in halides, and a like calculation of neutral oxygen vacancies was 0.8 eV off; those tests had no larger supercell, with which 21 acceptors' error fell from 0.22 to 0.16 eV."}, "notes": ["The remaining notes are on the crystal's structure and ground state.", "In an intermetallic compound, boride, carbide or silicide of a transition metal, the gap in r²SCAN can be too wide as well as too narrow."], "values": {"host_band_gap_eV": 1.6, "stable_charges": [0, -1], "transition_levels": [{"charges": "0/-1", "above_valence_band_eV": 0.28, "below_conduction_band_eV": 1.31}], "formation_energy_with_fermi_level_at_valence_band_top_eV": {"+1": 1.68, "0": 0.84, "-1": 1.12}, "formation_energy_with_fermi_level_in_mid_gap_eV": 0.33, "growth_for_these_energies": {"favours_the_defect": "most", "chemical_potentials_from_elements_at_0_K_eV": {"Ga": -0.05, "Si": -0.3}, "in_equilibrium_with": ["solid FeSi from the Materials Project", "solid FeGa₃ from the Materials Project"]}, "unpaired_electrons": {"0": 1, "-1": 0}, "capture_of_a_carrier": {"charge_before": 0, "captures": "electron", "zero_phonon_line_eV": 1.31, "relaxation_energy_eV": 0.22, "mean_phonon_energy_meV": 47, "huang_rhys_factor": 4.6, "classical_barrier_to_nonradiative_capture_eV": 1.39, "emission_peak_if_radiative_eV": 1.1, "emission_width_at_300_K_eV": 0.28}}, "structure": {"cell": {"a": 9.815, "b": 7.704, "c": 7.755}, "sites": [["Fe", "8d", 0.2168, 0, 0], ["Fe", "8f", 0, 0.1932, 0.1878], ["Si", "16g", 0.1267, 0.0444, 0.727], ["Si", "16g", 0.1282, 0.2265, 0.4506]], "relaxed_in": "r²SCAN", "starting_structure": "a measured one from the Crystallography Open Database"}, "ground_state": {"method": "r²SCAN", "program": "our DFT code", "energy_above_hull_meV_per_atom": 0, "magnetic_order": "none"}, "notes_on_the_results": {"notes": ["Charges from +1 to −1 were calculated, in a supercell of 72 atoms whose images lie 9.8 Å apart. There, at one mean-value k-point, away from Γ, VASP relaxed 22 defect structures with PBEsol, and then, with r²SCAN, the best at each charge that the defect held. A relaxation stops, often at its first step in the second functional, once it is predicted to gain under 4 meV more in the first or 8 meV in the second, and that gain is counted. One that runs out of steps may have up to 50 meV left. The size correction (after Kumagai and Oba) uses a static permittivity of 38 to 40 by axis. Each of two sites of Si had its own search through the charges. The numbers here are for the site Si2, on which the defect costs least in r²SCAN, to within 0.05 eV, at a charge of 0.", "Aligned by the mean electrostatic potential, HSE06's valence-band top lies 0.30 eV below r²SCAN's, and its conduction-band bottom 0.38 eV above r²SCAN's, whose gap is 0.92 eV with the supercell's settings. Unless it is said below, a deep level stays put while those edges move, so its depth changes by that edge's shift.", "With r²SCAN, VASP also relaxed the states that are stable or nearly so in a larger supercell, of 144 atoms whose images lie 12.5 Å apart, and corrected them likewise. That changed their energies by +0.02 eV at 0 and +0.01 eV at −1. The results include those changes, while the structures, the relaxation that follows a capture and any other state's energy are the first cell's. Counting from the valence-band top, the first cell alone gave (0/−1) at 0.30 eV.", "At a charge of −1, it has 4 Fe at 2.38 to 2.47 Å and 5 Si at 2.48 to 2.58 Å, where Si had 4 Fe at 2.31 to 2.41 Å and 5 Si at 2.47 to 2.56 Å. At a charge of 0, with one unpaired electron and 71% of the atoms' spin on one Fe, it has 4 Fe at 2.37 to 2.48 Å and 5 Si at 2.48 to 2.58 Å, where Si had 4 Fe at 2.31 to 2.41 Å and 5 Si at 2.47 to 2.56 Å.", "At a charge of 0 the defect can capture an electron from the conduction-band bottom, which frees 1.31 eV. The atoms then move, by 1.0 amu^½ Å in mass-weighted distance, and give 0.22 eV to phonons, so the emission peaks at 1.10 eV. Of that relaxation, 0.04 eV is the correction for the cell's size, mostly for the ions' polarisation beyond it. The motion and its forces are only those within the cell. By the forces that set off that motion, the phonons' mean energy is 47 meV, and so the Huang–Rhys factor is 4.6. That makes the band 0.24 eV wide at half its height in the cold, and 0.28 eV at 300 K. The two states' parabolas cross 1.4 eV up, which is the classical barrier to capture without light. Any error in HSE06's gap passes into these energies. Stiff modes rule the phonons' mean energy, so the Huang–Rhys factor is a lower bound. In our tests in GaN, this method's emission peaks were 0.15 to 0.9 eV too low.", "The levels on the other site are only for information, and are from r²SCAN's energies in the first supercell, counted from HSE06's valence-band top. On Si1 it costs 0.02 eV more in mid-gap, and has (0/−1) at 0.29 eV.", "With the Fermi level less than 0.47 eV below the conduction-band bottom its energy is below zero, so it would form until it had pushed the Fermi level back.", "At a charge of +1, where it isn't stable, the last carriers may be the band's own, which only so small a cell holds near the defect. Only the nearest neighbours are listed, so longer bonds may be left out. An element's sites are numbered in the order in which the structure lists them. HSE06 may make the gap of a non-magnetic compound of Fe far too wide, as it does pyrite's by over 1 eV, so levels may lie nearer one edge or both than is given. The edges' error also passes into the formation energies of charged states, and of those with a shallow or localised carrier."]}, "run_times": {"this_property": ["Our DFT code, r²SCAN single point (24 atoms, 36 k-points): 13 s on 4 vCPUs (AMD EPYC).", "Our DFT code, HSE06 single point with band energies (24 atoms, 64 k-points, bands at 4 k-points): 3.9 min on 16 vCPUs (AMD EPYC).", "Our DFT code, r²SCAN single point with band energies (24 atoms, 64 k-points, bands at 4 k-points): 18 s on 4 vCPUs (AMD EPYC).", "Our DFT code, r²SCAN DFPT Γ-point phonons, permittivity and Born charges with their ground state (24 atoms, 72 k-points, further k-points of its own for the field's response): 91 s on 16 vCPUs (AMD EPYC).", "pydefect, finite-size charge corrections, 39 runs: 2 to 4 s each on 4 vCPUs, summing to 98 s.", "Its runs, timed or not, include those on the perfect crystal, and any on an element, but not those behind its hull of competing phases."]}}